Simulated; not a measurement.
{"reaction": "GaMe2(OEt) → GaMe2(OH) + C2H4", "what": "Loss of an alkene from OEt in ethoxodimethylgallium, in the gas", "ligands": {"Me": "methyl", "OEt": "ethoxo", "OH": "hydroxo"}, "about": "Each species is calculated as one uncharged molecule in vacuum, in its lowest form found, whatever its form in a real solid, liquid or vapour. Molecules are chosen to fill series, and some have never been made.", "series": ["Loss of an alkene from OEt in MMe2(OEt), in the gas", "Loss of an alkene from X in GaMe2X, in the gas", "Loss of an alkene from OEt in Ga(OEt)Z2, in the gas"], "method": {"program": "The DFT code, in Gaussian basis sets, with all electrons and scalar relativity (X2C).", "structures": "Shapes, conformers and spins were searched with the learned potential OrbMol-v2. The lowest few of each spin were then relaxed in PBE0-D3(BJ), which also gave the harmonic vibrations. That used x2c-TZVPPall on C and H, and the energies' basis on other atoms.", "energies": "Single points on those structures, each with a search for lower electronic states, in x2c-TZVPPall (quadruple zeta from K on) with added diffuse functions, and with no counterpoise correction. Open shells are unrestricted, and so is a singlet where that lowers it. Each species has the spin that is lowest in ωB97M-V, which is the main method. ωB97M(2) is a double hybrid.", "CCSD(T)": "On restricted Hartree–Fock orbitals, in x2c-TZVPPall, plus MP2's change on going to x2c-QZVPPall with added diffuse functions. Hf to Hg instead have cc-pwCVTZ-PP and cc-pwCVQZ-PP, with core potentials. The valence is correlated, with any shells just under it, and the rest is frozen. It isn't extrapolated to a complete basis.", "thermal_terms": "An ideal gas at 1 bar, of rigid rotors with PBE0-D3(BJ)'s unscaled harmonic vibrations. The entropy of modes under about 100 cm⁻¹ is damped by Grimme's formula. Only one conformer counts, so entropies and free energies of floppy molecules are rough. All the methods share these terms, and the spin–orbit shift.", "charges_and_bond_orders": "Intrinsic charges and spin populations come from the DFT code's own form of intrinsic atomic orbitals, and bond orders are Wiberg–Mayer indices in similar orbitals.", "spin_orbit_coupling": "Only degenerate radicals' first-order lowering is counted, from their PBE0 orbitals, or for a free atom from the DFT code's built-in PBE atom."}, "check_against_measurements": "This kind of step is unchecked, as the check had no such case. On 16 measured enthalpies of reductive elimination (of H2, CH4, SiH4 or a halogen, mostly from groups 13 and 14), ωB97M-V is off by a mean of 11 kJ/mol (3.7%), and passes the marks that were set beforehand.", "check_of_the_search": "Of 139 random reactions that were searched again, with 2.5 times the effort and other random starts, 0 of 263 species and 2 of 32 saddles came out over 4 kJ/mol lower. The largest fall in a barrier was 41 kJ/mol (13%). The reaction enthalpies moved by a mean of 0.1 kJ/mol (0.04%). That leaves out 1 whose repeat hadn't ended.", "products_less_reactants": {"enthalpy_at_298_K_kJ_per_mol": {"ωB97M-V": 53.5, "PBE0-D3(BJ)": 66.0, "r²SCAN-D4": 60.4, "ωB97M(2)": 54.8, "CCSD(T)": 49.2}, "agreement": "The 5 values agree on its sign. They span 17 kJ/mol, or 31% of ωB97M-V's.", "its_parts_kJ_per_mol": {"ωB97M-V electronic energy": 64.8, "spin–orbit shift": 0.0, "PBE0-D3(BJ) zero-point energy": -14.4, "heating to 298 K": 3.1}, "PBE0-D3(BJ)_entropy_at_298_K_J_per_mol_K": 156, "ωB97M-V_Gibbs_energy_at_1_bar_kJ_per_mol": {"298 K": 7, "500 K": -27, "700 K": -61}, "D3(BJ)_dispersion's_part_of_PBE0's_value_kJ_per_mol": 8.3}, "barrier": {"path": "One step, in the reactant's spin, in which a hydrogen moves from the alkyl group's second carbon to the ligand's donor atom, whose bond to that group breaks. No other mechanism was searched, and one may be faster.", "search": "It's the lowest found in 24 tries with the learned potential OrbMol-v2, refined in PBE0-D3(BJ). Only the potential's own saddle, which lies close by, was followed downhill to both sides.", "check_against_measurements": "This kind of step is unchecked, as the check had no such case. A check on 9 measured activation energies (of β-hydride elimination from alkyls of B, Al and Ga, and of the decay of SiH4, Si2H6 and GeH4) missed its marks, as only 5 gave a saddle in PBE0. With ωB97M-V added for such saddles, 9 of the same cases give one, and ωB97M-V is off by a mean of 10 kJ/mol (6.3%), and most on Si2H6, whose saddle lies under its products. Its changes between like molecules are 83% off, and too few are clear for a verdict.", "from_the_separate_reactants_to_the_saddle_without_tunnelling": {"enthalpy_at_298_K_kJ_per_mol": {"ωB97M-V": 260.6, "PBE0-D3(BJ)": 255.6, "r²SCAN-D4": 246.5, "ωB97M(2)": 262.9, "CCSD(T)": 264.5}, "agreement": "The 5 values agree on its sign. They span 18 kJ/mol, or 7% of ωB97M-V's.", "its_parts_kJ_per_mol": {"ωB97M-V electronic energy": 281.0, "spin–orbit shift": 0.0, "PBE0-D3(BJ) zero-point energy": -21.2, "heating to 298 K": 0.8}, "PBE0-D3(BJ)_entropy_at_298_K_J_per_mol_K": 9, "ωB97M-V_Gibbs_energy_at_1_bar_kJ_per_mol": {"298 K": 258, "500 K": 256, "700 K": 254}, "D3(BJ)_dispersion's_part_of_PBE0's_value_kJ_per_mol": 0.8}, "saddle_in_PBE0-D3(BJ)": {"imaginary_wavenumber_cm⁻¹": 1585, "breaking": [{"bond": "C–H", "length_Å": 1.552, "order": 0.34}, {"bond": "O–C", "length_Å": 1.701, "order": 0.6}], "forming": [{"bond": "O–H", "length_Å": 1.145, "order": 0.48}], "moving_hydrogen's_intrinsic_charge_e": 0.34, "centre's_intrinsic_charge_e": 1.02, "atoms_Å": "Ga 0.000 0.000 0.000; C 1.177 -1.478 -0.461; H 2.207 -1.212 -0.216; H 1.135 -1.663 -1.536; H 0.915 -2.395 0.066; C -1.491 0.162 1.242; H -1.230 0.865 2.036; H -2.366 0.563 0.726; H -1.756 -0.793 1.696; C 1.397 3.657 -1.114; C 0.149 3.213 -0.583; O 0.408 1.555 -0.867; H 1.341 2.110 -1.230; H 2.149 4.008 -0.416; H 1.390 4.151 -2.078; H -0.013 3.239 0.491; H -0.761 3.374 -1.152"}}, "rates": {"method": "Transition-state theory for this one path, with no tunnelling or recrossing. It's capped where the step or its reverse would outrun the collisions of hard spheres 5 Å across. It's the forward rate alone, in the high-pressure limit, so a small molecule at a reactor's pressure can be far slower, and a surface far faster. The rates aren't checked against measurements, and an error of 10 kJ/mol changes one 8-fold at 300 °C. The methods share their entropies, whose error can be tenfold too, and isn't in the spread.", "200 °C": {"log10_of_the_rate_per_s": {"ωB97M-V": -15.3, "PBE0-D3(BJ)": -14.8, "r²SCAN-D4": -13.8, "ωB97M(2)": -15.6, "CCSD(T)": -15.7}, "spread_across_methods_in_powers_of_ten": 2.0, "in_ωB97M-V": {"set_by": "the saddle", "ΔH_kJ_per_mol": 262, "log10_of_the_prefactor_of_exp(−ΔH/RT)_per_s": 13.6}}, "300 °C": {"log10_of_the_rate_per_s": {"ωB97M-V": -10.2, "PBE0-D3(BJ)": -9.8, "r²SCAN-D4": -8.9, "ωB97M(2)": -10.4, "CCSD(T)": -10.6}, "spread_across_methods_in_powers_of_ten": 1.6, "in_ωB97M-V": {"set_by": "the saddle", "ΔH_kJ_per_mol": 262, "log10_of_the_prefactor_of_exp(−ΔH/RT)_per_s": 13.7}}, "400 °C": {"log10_of_the_rate_per_s": {"ωB97M-V": -6.6, "PBE0-D3(BJ)": -6.2, "r²SCAN-D4": -5.5, "ωB97M(2)": -6.8, "CCSD(T)": -6.9}, "spread_across_methods_in_powers_of_ten": 1.4, "in_ωB97M-V": {"set_by": "the saddle", "ΔH_kJ_per_mol": 262, "log10_of_the_prefactor_of_exp(−ΔH/RT)_per_s": 13.7}}}, "species": [{"species": "GaMe2(OEt)", "name": "ethoxodimethylgallium", "formula": "C4H11GaO", "spin": "singlet", "starts_relaxed": {"by the learned potential": 32, "by DFT, until clearly higher": 3}, "in_PBE0-D3(BJ)": {"bonds_to_the_centre": [{"ligand": "Me", "count": 2, "distances_Å": {"Ga–C": 1.953}, "bond_order": 0.87, "relaxed_force_constant_N_per_m": 233, "ligand's_intrinsic_charge_e": -0.3}, {"ligand": "OEt", "count": 1, "distances_Å": {"Ga–O": 1.793}, "bond_order": 0.85, "relaxed_force_constant_N_per_m": 340, "ligand's_intrinsic_charge_e": -0.44}], "angles_degrees": {"C–Ga–C": [132], "C–Ga–O": [112, 116]}, "centre's_charge_e": {"intrinsic": 1.03, "Bader": 1.47}, "dipole_moment_D": 1.54, "highest_filled_level_eV": -7.44, "orbital_gap_eV": 7.03, "zero_point_energy_kJ_per_mol": 371.9, "entropy_at_298_K_J_per_mol_K": 422, "strongest_harmonic_infrared_bands_[cm⁻¹,km/mol]": [[609, 122], [774, 71], [1149, 159], [2978, 65], [3111, 51]], "atoms_Å": "Ga 0.000 0.000 0.000; C 1.038 -1.452 -0.795; H 1.930 -1.063 -1.290; H 1.342 -2.182 -0.046; H 0.442 -1.967 -1.552; C -0.812 0.210 1.754; H -0.357 1.059 2.268; H -0.696 -0.678 2.374; H -1.875 0.429 1.641; C 1.548 2.260 -2.348; C 0.220 1.531 -2.348; O -0.310 1.417 -1.054; H 1.441 3.242 -1.885; H 2.297 1.698 -1.784; H 1.921 2.394 -3.367; H 0.344 0.547 -2.824; H -0.502 2.084 -2.961"}}, {"species": "GaMe2(OH)", "name": "hydroxodimethylgallium", "formula": "C2H7GaO", "spin": "singlet", "starts_relaxed": {"by the learned potential": 24, "by DFT, until clearly higher": 1}, "in_PBE0-D3(BJ)": {"bonds_to_the_centre": [{"ligand": "Me", "count": 1, "distances_Å": {"Ga–C": 1.944}, "bond_order": 0.88, "relaxed_force_constant_N_per_m": 244, "ligand's_intrinsic_charge_e": -0.29}, {"ligand": "Me", "count": 1, "distances_Å": {"Ga–C": 1.954}, "bond_order": 0.86, "relaxed_force_constant_N_per_m": 234, "ligand's_intrinsic_charge_e": -0.31}, {"ligand": "OH", "count": 1, "distances_Å": {"Ga–O": 1.796}, "bond_order": 0.87, "relaxed_force_constant_N_per_m": 343, "ligand's_intrinsic_charge_e": -0.46}], "angles_degrees": {"C–Ga–C": [131], "C–Ga–O": [112, 117]}, "centre's_charge_e": {"intrinsic": 1.06, "Bader": 1.47}, "dipole_moment_D": 1.89, "highest_filled_level_eV": -7.75, "orbital_gap_eV": 7.25, "zero_point_energy_kJ_per_mol": 223.3, "entropy_at_298_K_J_per_mol_K": 359, "strongest_harmonic_infrared_bands_[cm⁻¹,km/mol]": [[403, 86], [609, 46], [668, 102], [777, 53], [831, 102]], "atoms_Å": "Ga 0.000 0.000 0.000; C 0.017 -1.740 0.866; H 1.021 -2.158 0.943; H -0.617 -2.433 0.313; H -0.399 -1.650 1.872; C 1.455 1.198 -0.515; H 1.291 2.194 -0.100; H 1.487 1.298 -1.603; H 2.424 0.834 -0.175; O -1.669 0.552 -0.367; H -1.722 1.410 -0.788"}}, {"species": "C2H4", "name": "ethylene", "formula": "C2H4", "smiles": "C=C", "spin": "singlet"}], "run_times": ["search over shapes, conformers and spins, with the learned potential OrbMol-v2, 3 runs (6 to 17 atoms): 14 to 79 s each on 4 vCPUs (AMD EPYC, Intel Xeon).", "PBE0-D3(BJ) relaxations and vibrations, in the DFT code (17 atoms): 231 s on 8 vCPUs (AMD EPYC).", "single points in four functionals, with PBE0's charges and bond orders, in the DFT code, 2 runs (17 atoms): 91 to 95 s each on 8 vCPUs (AMD EPYC).", "PBE0-D3(BJ) relaxations and vibrations, in the DFT code, 2 runs (6 to 11 atoms): 10 to 40 s each on 4 vCPUs (AMD EPYC).", "single points in four functionals, with PBE0's charges and bond orders, in the DFT code, 2 runs (6 to 11 atoms): 17 to 62 s each on 4 vCPUs (AMD EPYC).", "CCSD(T) in a triple-zeta basis, and MP2 in a quadruple-zeta one, in the DFT code, 3 runs (11 to 17 atoms): 18 to 138 s each on 16 vCPUs (AMD EPYC).", "CCSD(T) in a triple-zeta basis, and MP2 in a quadruple-zeta one, in the DFT code (6 atoms): 5 s on 4 vCPUs (AMD EPYC).", "search for the saddle point, with the learned potential OrbMol-v2 (17 atoms): 327 s on 4 vCPUs (AMD EPYC).", "PBE0-D3(BJ) saddle search and vibrations, in the DFT code (17 atoms): 79 s on 8 vCPUs (AMD EPYC)."]}